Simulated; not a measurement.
{"film": "amorphous In–Zn oxide (In:Zn = 1:1)", "defect": "one H in an oxygen vacancy", "method": "Plane-wave PAW DFT in VASP 6.6.1, with the potentials In_d, Ga_d_GW, Zn, O and H, at 450 eV, in a periodic amorphous cell of about 72 metal atoms, made self-consistent at the one k-point (¼, ¼, ¼). Each run begins with a rough one in PBEsol, which in a charged cell gives a BRMIX warning, as it starts from neutral atoms. Every run is a single point at a structure that r²SCAN relaxed in our DFT code, in a cell that a learned potential had quenched. A defect's structure is a minimum from a search about one site. It needn't be the lowest there, nor its charge the stable one. The cell has one defect for about 100 O, and a uniform background cancels any charge. Its O are matched to the perfect film's by the least movement, which also names any vacant site, and a distance from the defect is from the nearest of that site and its H. r²SCAN and LAK are meta-GGAs, and HSE06 is a screened hybrid. A shift is a core electron's binding energy, as XPS sees it, less its element's mean in the perfect cell. An initial-state shift has no hole, and is that of the depth of r²SCAN's 1s level, for the metals too. A shift with the hole comes from the cost in total energy of taking an electron from one atom's O 1s, In 3d, Ga 2p or Zn 2p shell and out of the cell, while the valence electrons relax, without spin, and the atoms and the other core electrons are held. That cost less the 1s level's depth is set against its mean over eight O, or two atoms of that metal, drawn at random from the perfect cell, and the difference is added to the initial-state shift. A defect's cell is aligned with the perfect one on the levels of the half of the atoms that lie furthest from the defect. The atoms described are any hydroxyl's O, the nearest metal to any H on metal and, where electrons are trapped, the nearby metal or pair of metals whose spheres gain most s electrons in r²SCAN. Beside an H, those must also match the metals that hold the electrons in our DFT code. If that leaves no O or no metal, the most changed one is added, which is that within 4 Å whose 1s level the defect moves most, up or down. In, Ga and Zn count as bonded to O within 2.65, 2.35 and 2.5 Å, and to H within 2.45, 2.2 and 2.25, and H to O within 1.3.", "film's_making": "The film is modelled by 7 cubic, periodic and stoichiometric cells of 162 atoms, with no surface and no hydrogen of their own. A learned potential cooled each from a melt, at 10 K/ps from 1,900 to 700 K, at no pressure. 5 more of this film's cells were dropped for beginning to crystallise. r²SCAN relaxed the cells to zero pressure, though a cube keeps a shear stress of about 1 GPa, and aged them: it put a vacancy (neutral, and +2) or a proton at each O, or a hydride beside each metal atom, relaxed, undid that and relaxed again, and kept any form that was over 0.04 eV lower with no O–O or metal–metal bond. A wider search can still find lower ones. A sputtered or ALD film isn't made so, and its structure may differ.", "known_errors": "An initial-state shift can have the wrong sign beside a defect: in our first 450 or so defects, r²SCAN's hole added 0.4 to 1.0 eV at a hydroxyl, and took 0.3 to 1.0 eV from a metal with trapped electrons, 0.2 ± 0.1 from a hydride's metal and 0.1 ± 0.2 from an O beside a vacancy. Beside a charged defect that was alone, with no free carriers, the shifts would be roughly 0.2 eV higher for each positive charge and lower for each negative one, which can be 100% of them, and that isn't added. The few drawn atoms leave the zero of the shifts with a hole unsure by about 0.04 eV, or 8% of a shift of 0.5 eV. In five defects' cells, a cutoff of 600 eV or four k-points moved r²SCAN's shifts by at most 0.01 eV, or 2% of their mean size. Between gases, such shifts were within about 5% of those of PySCF with all electrons, though each metal had only two or three gases. No larger cell was tried, and no second code has repeated a film.", "lab_check": "Against hydroxyls' measured O 1s shifts in eight crystalline hydroxides and oxyhydroxides, r²SCAN's were 14% (0.16 eV) off on average, mostly too small, which passes our bar of 25%. LAK's and HSE06's were 12% off. In amorphous InGaZnO₄, ZnGa₂O₄ and ZnAl₂O₄, seven separations of O 1s from a metal's line, less the same in that metal's own oxide, were 92% (0.23 eV) off in r²SCAN, which misses that bar, though the sources themselves scatter by 0.1 to 0.3 eV. The shifts of metal–metal bonds in GaSe and InSe had the right sign and were 33% too small, but are too few for a test. No shift at a vacancy or a hydride was checked.", "series": "XPS shifts: single H atoms in oxygen vacancies in amorphous In–Zn oxide (In:Zn = 1:1)", "cell": {"name": "cell 4, site 109", "atoms_with_no_defect": "In36 Zn36 O90", "side_Å": 12.76, "film's_density_g/cm³": 6.32}, "charge": "+1", "hydrogen_is": "H on metal", "metals_about_the_vacant_site_in_the_perfect_film": "In4", "atoms_within_4_Å_of_the_defect_or_described_below,_by_their_numbers_in_this_cell,_xyz_in_Å": "the vacant site: -0.21 -0.22 -0.08; H 161: 0.00 0.00 0.00; In 20: -0.07 1.85 -0.24; In 2: -0.97 -0.41 1.94; O 156: -0.15 1.50 2.11; O 126: -2.52 -1.14 0.74; O 121: -2.10 1.37 -1.21; In 3: -2.56 -0.62 -1.51; O 88: -0.75 -0.50 -2.95; O 82: 1.79 -1.21 -2.21; Zn 71: 1.01 0.50 -2.92; In 32: -0.01 -2.40 -2.40; O 147: 2.63 0.10 1.81; O 97: 0.04 -2.15 2.60; O 86: 0.36 2.32 -2.41; O 110: 1.62 2.99 0.47; O 145: -2.10 -2.67 -1.61; O 83: 3.37 1.26 -1.19; Zn 42: 1.71 1.49 3.06; O 93: -1.09 3.68 -0.04; O 154: 0.53 -3.89 -0.95; Zn 57: 3.63 -0.58 -1.39", "about_this_form": ["The film doesn't go back once this defect is undone, so its changes include a lasting rearrangement."], "atoms": [{"line": "O 1s of atom 88", "is": "the most changed O within 4 Å", "neighbours_(and_how_many_O_each_metal_has)": "Zn at 2.02 Å (4 O), In at 2.08 Å (5 O), In at 2.12 Å (5 O), In at 2.32 Å (6 O)", "from_the_defect_Å": 2.94, "in_the_perfect_film": "Zn at 1.91 Å (4 O), In at 2.02 Å (6 O), In at 2.10 Å (6 O)", "moved_from_there_Å": 0.27, "initial-state_shift_in_r²SCAN_eV": 0.14, "of_which_the_change_from_the_perfect_film_eV": 0.62, "shift_with_the_hole_eV": {"r²SCAN": 0.19, "LAK": 0.19, "HSE06": 0.22}}, {"line": "In 3d of atom 20", "is": "the nearest metal to an H on metal", "neighbours": "O at 2.11, 2.16, 2.26, 2.30 and 2.38 Å; H at 1.86 Å; nearest metal Zn at 3.18 Å", "from_the_defect_Å": 1.86, "in_the_perfect_film": "O at 2.07, 2.12, 2.13, 2.21 and 2.29 Å; nearest metal In at 3.22 Å", "moved_from_there_Å": 0.06, "initial-state_shift_in_r²SCAN_eV": 0.06, "of_which_the_change_from_the_perfect_film_eV": -0.2, "shift_with_the_hole_eV": {"r²SCAN": -0.1, "LAK": -0.1, "HSE06": -0.16}}], "other_atoms_within_4_Å": {"columns": "the atom (and its neighbours), its distance from the defect in Å, its initial-state shift in r²SCAN, and the change in that from the perfect film, in eV", "rows": ["In 2 (4 O and 1 H, was 5 O) 2.17 0.59 0.25", "O 156 (In2Zn2) 2.59 0.18 -0.24", "O 126 (In3Zn) 2.61 0.61 0.51", "O 121 (In3) 2.72 -0.46 -0.21", "In 3 (6 O) 2.78 0.07 0.11", "O 82 (InZn3) 3.09 -0.01 -0.13", "Zn 71 (4 O) 3.13 0.15 0.21", "In 32 (5 O) 3.19 0.44 -0.22", "O 147 (In2Zn2, was In3Zn2) 3.20 -0.49 -0.54", "O 97 (In3Zn) 3.31 0.21 -0.04", "O 86 (In3Zn) 3.37 0.10 -0.19", "O 110 (In3) 3.43 -0.30 -0.25", "O 145 (In3Zn) 3.45 0.26 0.13", "O 83 (In2Zn) 3.79 -0.63 -0.04", "Zn 42 (4 O) 3.80 0.01 -0.33", "O 93 (In4) 3.84 -0.36 -0.11", "O 154 (In3Zn) 3.84 0.17 0.11", "Zn 57 (4 O) 3.93 -0.09 0.05"]}, "initial-state_shifts_in_r²SCAN_of_the_cell's_89_O": {"mean_change_from_the_perfect_film_of_the_13_within_4_Å_eV": -0.03, "greatest_eV": {"here": 0.7, "at_the_same_sites_in_the_perfect_film": 0.66}, "number_over_+0.8_eV": {"here": 0, "at_the_same_sites_in_the_perfect_film": 0}}, "rough_addition_to_the_shifts_beside_the_defect_if_it_were_alone,_with_no_background_or_free_carriers,_as_a_point_charge_in_the_film's_calculated_static_permittivity_eV": 0.18, "mean_seconds_for_one_hole_on_16_vCPUs,_with_the_last_two_starting_from_r²SCAN's_orbitals": {"the start in PBEsol": 152, "r²SCAN": 355, "LAK": 316, "HSE06": 2017}, "run_times": ["r²SCAN ground state, with core levels and field gradients, in VASP, 2 runs (162 atoms): 439 to 742 s each on 16 vCPUs (AMD EPYC, Intel Xeon).", "single points with a core hole in r²SCAN, then LAK, then HSE06, in VASP, 2 runs (162 atoms): 2,441 to 3,242 s each on 16 vCPUs (AMD EPYC, Intel Xeon).", "LAK ground state, with core levels and field gradients, in VASP (162 atoms): 824 s on 16 vCPUs (Intel Xeon).", "HSE06 ground state, with core levels and field gradients, in VASP (162 atoms): 2,701 s on 16 vCPUs (Intel Xeon)."]}